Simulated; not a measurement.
{"formula": "CaNiGa", "space_group": "Pnma", "property": "electric field gradients and quadrupole couplings", "method": {"name": "r²SCAN", "program": "our DFT code", "known_error": "In our tests on 74 crystals, 83 quadrupole couplings of various elements lay typically 10% from the measured ones, and within 25% four times in five, though small ones can be far off."}, "notes": ["The gradients are for atoms at rest. Vzz is the tensor's principal value of largest size. A coupling is the size of eQVzz/h, for the isotope's tabulated quadrupole moment Q (Stone, IAEA, INDC(NDS)-0833, 2021).", "The gradient at Ni is less sure than the known error says. In our repeats of gradients over 0.3 × 10²¹ V/m² that passed our other checks, our DFT code's and VASP's sizes differed by over a quarter at 17 of 48 sites of Ni and 12 of 44 of Ir, against 4% of all others."], "caution": "Some of these results are doubtful; see the notes after them.", "values": {"sites": {"Ca": {"Vzz_1e21_V_per_m2": 1.37, "asymmetry": 0.13, "isotope": "43Ca", "quadrupole_coupling_size_MHz": 1.35, "highest_NQR_line_MHz": 0.289}, "Ni": {"Vzz_1e21_V_per_m2": 1.88, "asymmetry": 0.04, "isotope": "61Ni", "quadrupole_coupling_size_MHz": 7.36, "highest_NQR_line_MHz": 3.68}, "Ga": {"Vzz_1e21_V_per_m2": 4.43, "asymmetry": 0.51, "Vzz_axis": "at 65° to its shortest bond (to Ni)", "isotope": "69Ga", "quadrupole_coupling_size_MHz": 18.3, "highest_NQR_line_MHz": 9.54}}}, "structure": {"cell": {"a": 7.202, "b": 4.415, "c": 6.868}, "sites": [["Ca", "4c", 0.0157, 0.25, 0.1865], ["Ni", "4c", 0.3497, 0.25, 0.9242], ["Ga", "4c", 0.1863, 0.25, 0.6047]], "relaxed_in": "r²SCAN", "starting_structure": "a guess, made by putting other elements into another crystal's structure, and relaxing or resizing it with learned potentials"}, "ground_state": {"method": "r²SCAN", "program": "our DFT code", "energy_above_hull_meV_per_atom": 47, "magnetic_order": "none"}, "notes_on_the_results": {"notes": ["By Löwdin's projections, Ga's p orbital along the axis of Vzz holds 0.83 electrons, and the two across it 0.88 each on average. These counts move charge from anions to cations, so they compare only between sites with like neighbours, and to about 0.03 electron. In our tests an imbalance of under 0.2 electron followed the gradient poorly.", "At Ca and Ni, a coarser mesh of k-points may change the gradient by up to a quarter, or by 0.04 × 10²¹ V/m² where it is small.", "The remaining notes are on the crystal's structure and ground state.", "Another structure of this formula, one from Alexandria in space group P4/nmm, lies 20 meV per atom below the crystal."]}, "run_times": {"this_property": ["Our DFT code, r²SCAN single point with electric field gradients (12 atoms, 882 k-points): 25 s on 16 vCPUs (Intel Xeon).", "Our DFT code, r²SCAN single point with electric field gradients (12 atoms, 400 k-points): 24 s on 4 vCPUs (AMD EPYC).", "Our DFT code, r²SCAN single point (12 atoms, 400 k-points): 35 s on 4 vCPUs (AMD EPYC).", "Together these used 11 vCPU-minutes."]}}